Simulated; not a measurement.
{"formula": "Mg2RhAu", "space_group": "P4/mmm", "property": "Mössbauer parameters", "of": {"nucleus": "197Au"}, "method": {"name": "r²SCAN", "program": "dft", "known_error": "Those of linear gold(I) were 11 to 38% too small, and those of square-planar gold(III) up to 1.9 mm/s off, most of all where the measured one is near zero."}, "notes": ["Spin–orbit coupling is left out, which can move the gradients at and beside Au. In our tests it moved some heavy elements' by next to nothing, and Bi's in Bi₂Se₃ by over half.", "The line was fitted to shifts from −1.47 to +2.45 mm/s, so one outside that range may be further off."], "caution": "The crystal's structure or ground state is in some doubt; see the notes after the results.", "structure": {"cell": {"a": 3.238, "c": 6.075}, "sites": [["Mg", "2g", 0, 0, 0.234], ["Rh", "1c", 0.5, 0.5, 0], ["Au", "1d", 0.5, 0.5, 0.5]], "relaxed_in": "r²SCAN", "starting_structure": "a calculated one from the Open Quantum Materials Database"}, "values": {"sites": {"Au": {"isomer_shift_mm_per_s": null, "quadrupole_splitting_mm_per_s": -2.37, "Vzz_1e21_V_per_m2": -22.4, "asymmetry": 0, "Vzz_axis": "along c (towards a neighbouring Rh)"}}}, "ground_state": {"method": "r²SCAN", "program": "dft", "energy_above_hull_meV_per_atom": 0, "magnetic_order": "none"}, "notes_on_the_results": {"notes": ["The parameters are for atoms at rest. Velocities are for the γ ray of 77.3 keV. The splitting has the sign of eQVzz, for the ground level's tabulated quadrupole moment Q of +547 mb (Stone, IAEA, INDC(NDS)-0833, 2021).", "At Au the isomer shift comes out as +4.45 mm/s.", "By Löwdin's projections in the DFT code, Au's d orbitals hold 9.81 electrons, and dxy + dx²−y² − (dxz + dyz)/2 − dz² is +0.03, with z along the axis of Vzz. These counts move charge from anions to cations, so they compare only between sites with like neighbours, and to about 0.03 electron. A positive imbalance makes Vzz more positive, but uneven p orbitals, which aren't counted, often outweigh it.", "The isomer shift is against a source in Pt, from the density at the nucleus by a straight line that is fitted to the measured shifts of 12 sites. It misses those by nearly a fifth of their range, so the shift isn't given as a value.", "The remaining notes are on the crystal's structure and ground state.", "Learned potentials relaxed some other structures of this formula and put them higher, and DFT didn't calculate them, so one may still be lower."]}, "run_times": {"this_property": ["r²SCAN single point with electric field gradients (4 atoms, 15,028 k-points): 70 s on 4 vCPUs (Intel Xeon).", "r²SCAN single point with electric field gradients on a coarser k-mesh as a check (4 atoms, 6,084 k-points): 22 s on 4 vCPUs (Intel Xeon).", "r²SCAN single point (4 atoms, 3,388 k-points): 17 s on 4 vCPUs (AMD EPYC).", "Together these used 7.3 vCPU-minutes."]}}